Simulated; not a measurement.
{"formula": "Sr2VMoO6", "space_group": "Cmme", "property": "electric field gradients and quadrupole couplings", "method": {"name": "r²SCAN+U (U = 1 eV on V and 2.7 eV on Mo)", "program": "our DFT code", "known_error": "In our tests on 74 crystals, none a known magnet or with a U, 83 quadrupole couplings lay typically 10% from the measured ones, but small ones can be far off, and in four salts with nearly degenerate d orbitals Fe's Mössbauer splittings were mostly 1.6 to 3 times too large."}, "notes": ["The gradients are for atoms at rest. Vzz is the tensor's principal value of largest size. A coupling is the size of eQVzz/h, for the isotope's tabulated quadrupole moment Q (Stone, IAEA, INDC(NDS)-0833, 2021). A site's number counts its element's sites in the structure's order.", "The gradients are those of the magnetic state, whose order, uneven filling of the orbitals or slight distortion can give a site a gradient or an asymmetry that the structure's symmetry forbids. Where it makes a site's atoms differ, the largest is given. An NQR line leaves out the hyperfine field of that order, which would split it.", "The remaining notes are on the crystal's structure and ground state.", "In r²SCAN+U, our DFT code puts Mo₂O₃, of which our lists have no measured sample, 0.2 eV per Mo below a mixture of Mo and MoO₂, with the metal at its fitted energy. VASP, whose U acts on other orbitals, puts it 0.1 eV above. So the energy of a reaction in which trivalent Mo changes its valence is unsure by a few tenths of an eV per Mo, which can bear on the energy above the hull.", "The gap in r²SCAN+U may be too narrow, but a U on Mo or W can also open a gap in a crystal that is really a metal.", "r²SCAN+U can choose the wrong magnetic order, or give one to a crystal that really has none.", "A U can give moments to a compound with one d electron that really has none, as it does the metal SrVO₃, and VO₂, whose ions really pair.", "With a U, an order of the d orbitals can distort a crystal far more than it really does."], "caution": "The crystal's structure or ground state is in some doubt; see the notes after the results.", "structure": {"cell": {"a": 7.884, "b": 7.928, "c": 7.79}, "sites": [["Sr", "8n", 0.2499, 0.25, 0.2309], ["V", "4c", 0, 0, 0], ["Mo", "4d", 0, 0, 0.5], ["O", "4a", 0.25, 0, 0], ["O", "4b", 0.25, 0, 0.5], ["O", "4g", 0, 0.25, 0.5328], ["O", "4g", 0, 0.25, 0.9793], ["O", "8m", 0, 0.0237, 0.2395]], "relaxed_in": "r²SCAN+U (U = 1 eV on V and 2.7 eV on Mo)", "starting_structure": "a calculated one from the Materials Project"}, "values": {"sites": {"Sr": {"Vzz_1e21_V_per_m2": -2.2, "asymmetry": 0.24, "isotope": "87Sr", "quadrupole_coupling_size_MHz": 16.2, "highest_NQR_line_MHz": 2.69}, "V": {"Vzz_1e21_V_per_m2": 5.81, "asymmetry": 0.05, "Vzz_axis": "at 18° to its shortest bond (to O)", "isotope": "51V", "quadrupole_coupling_size_MHz": 7.3, "highest_NQR_line_MHz": 1.56}, "Mo": {"Vzz_1e21_V_per_m2": -9.49, "asymmetry": 0.05, "isotope": "95Mo", "quadrupole_coupling_size_MHz": 5.05, "highest_NQR_line_MHz": 1.51}, "O1": {"Vzz_1e21_V_per_m2": 4.84, "asymmetry": 0.62, "isotope": "17O", "quadrupole_coupling_size_MHz": 2.99, "highest_NQR_line_MHz": 0.843}, "O2": {"Vzz_1e21_V_per_m2": 2.2, "asymmetry": 0.02, "isotope": "17O", "quadrupole_coupling_size_MHz": 1.36, "highest_NQR_line_MHz": 0.408}, "O3": {"Vzz_1e21_V_per_m2": 4.04, "asymmetry": 0.68, "isotope": "17O", "quadrupole_coupling_size_MHz": 2.5, "highest_NQR_line_MHz": 0.697}, "O4": {"Vzz_1e21_V_per_m2": 5.22, "asymmetry": 0.41, "isotope": "17O", "quadrupole_coupling_size_MHz": 3.23, "highest_NQR_line_MHz": 0.941}, "O5": {"Vzz_1e21_V_per_m2": 3.49, "asymmetry": 0.12, "isotope": "17O", "quadrupole_coupling_size_MHz": 2.16, "highest_NQR_line_MHz": 0.646}}}, "ground_state": {"method": "r²SCAN+U", "program": "our DFT code", "energy_above_hull_meV_per_atom": 19, "magnetic_order": "antiferromagnetic"}, "notes_on_the_results": {"notes": ["Among the atoms of V, Vzz lies along 2 different directions.", "By Löwdin's projections, V's d orbitals hold 3.19 electrons, and dxy + dx²−y² − (dxz + dyz)/2 − dz² is +0.56, with z along the axis of Vzz. These counts move charge from anions to cations, so they compare only between sites with like neighbours, and to about 0.03 electron. A positive imbalance makes Vzz more positive, but uneven p orbitals, which aren't counted, often outweigh it.", "The remaining notes are on the crystal's structure and ground state.", "The crystal's relaxation began in space group Pmna with 20 atoms in the primitive cell, and didn't keep that symmetry.", "Another structure of this formula, one built by analogy with a form of Sr₂MnMoO₆, in space group I4/m, lies 12 meV per atom below the crystal.", "The lowest calculated mixture of competing phases rests on the fitted energy of Mo, with which that metal's compounds are usually off by 0.1 eV for each of its atoms, and seldom by over 0.3. Alloys and other metal-rich compounds of Mo are left out in r²SCAN+U, and one of them might lower the mixture.", "The electrons with a U may settle in several states, and this is the lowest that a search found in this cell."]}, "run_times": {"this_property": ["Our DFT code, r²SCAN+U single point with electric field gradients (40 atoms, 96 k-points, spin-polarised): 58 s on 16 vCPUs (AMD EPYC).", "Our DFT code, r²SCAN+U single point (40 atoms, 96 k-points, spin-polarised): 71 s on 16 vCPUs (AMD EPYC).", "Together these used 34 vCPU-minutes."]}}